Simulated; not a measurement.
{"formula": "Ba2SiO4", "space_group": "Pnma", "property": "the gap in a hybrid made for molecules, with unscreened exchange at long range", "method": {"name": "a long-range corrected hybrid, starting from the crystal as relaxed in r²SCAN", "program": "dft", "settings": {"hybrid": "CAM-B3LYP"}, "run_in": "CAM-B3LYP", "as_run": ["The DFT code calculated the crystal as relaxed in r²SCAN, with no atom moved, in CAM-B3LYP, which has 19% exact exchange at short range and 65% at long range, with parameters fitted to molecules."], "in_general": "CAM-B3LYP (Yanai et al., 2004) and LC-ωPBE (Vydrov and Scuseria, 2006) lack a crystal's screening. Spin–orbit coupling and zero-point motion are left out. Allowing for those, in our tests CAM-B3LYP's gaps were 1 to 3 eV too wide in semiconductors and main-group oxides, and LC-ωPBE's 4 to 5, reaching 5 and 7 with partly filled d shells. CAM-B3LYP was within about 1 eV in alkali halides and alkaline-earth fluorides. The DFT code gives the levels and the moments. Our own scripts find the band edges, taking levels between the k-mesh's points from a like hybrid of shorter range."}, "notes": ["The DFT code calculated the crystal as relaxed in r²SCAN, with no atom moved, in CAM-B3LYP, which has 19% exact exchange at short range and 65% at long range, with parameters fitted to molecules."], "values": {"band_gap_by_CAM-B3LYP_in_eV": 9.71}, "structure": {"cell": {"a": 7.521, "b": 5.802, "c": 10.257}, "sites": [["Ba", "4c", 0.0086, 0.25, 0.1943], ["Ba", "4c", 0.3389, 0.25, 0.9155], ["Si", "4c", 0.272, 0.25, 0.5794], ["O", "4c", 0.194, 0.25, 0.4291], ["O", "4c", 0.4886, 0.25, 0.584], ["O", "8d", 0.1929, 0.0189, 0.6499]], "relaxed_in": "r²SCAN", "starting_structure": "a calculated one from the Materials Project"}, "notes_on_the_results": {"notes": ["Band gap (CAM-B3LYP): 9.71 eV, direct, at Γ. r²SCAN's own gap is 5.40 eV, and direct."]}, "run_times": {"this_calculation": ["CAM-B3LYP single point (28 atoms, 18 k-points): 87 s on 16 vCPUs (AMD EPYC).", "The DFT code, double-range-separated hybrid single point with band energies (28 atoms, 18 k-points, bands at 7 k-points): 3.8 min on 16 vCPUs (AMD EPYC).", "Together these used 84 vCPU-minutes."]}}